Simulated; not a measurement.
{"formula": "NiPdPt4", "space_group": "P4/mmm", "property": "orbital make-up of the electronic states", "method": {"name": "r²SCAN, with Löwdin's projections of the states", "program": "our DFT code", "known_error": "In our tests on 61 crystals, our DFT code and VASP agreed within 0.05 eV on a centre and 1 point on a share nine times in ten, but another choice of orbitals often changes a share by 10 to 60% of itself, and typically moves a centre by 0.1 eV, or by 0.3 for an early metal's d and 0.7 for a metal's p."}, "notes": ["Our DFT code projects the states on free atoms' orbitals, made orthogonal by Löwdin's method, and our own script averages over energy, so counts and shares are approximate.", "A shell's centre is the mean energy of the middle 80% of its filled states, over all its element's atoms, and its marks are the means around their 10% and 90% points. Its count includes its share of the bonds, so a formally empty shell has one too.", "Energies are from the Fermi level, and states are counted down to −12 eV. A shell may have gaps between its marks, so its centre is a mean and needn't be a level. Weight in a distant band can pull a mark far out, and the centre too.", "Densities of states are of both spins, and are converged to about 5%, except beside narrow peaks and in dips. Those at the Fermi level are averaged over about 0.1 eV, so beside a steep edge they take in its tail.", "The rest of the states lies in shells that aren't named, such as most elements' outer s, or in no orbital, as between the atoms. Most metals' empty p shells aren't projected on, so their neighbours' counts and shares take in part of that weight.", "These states are calculated without spin–orbit coupling, which would split Pt 5d.", "The remaining notes are on the crystal's structure and ground state.", "r²SCAN can give a metal moments that are too large, or that the real one lacks, and can choose the wrong order."], "caution": "The crystal's structure or ground state is in some doubt; see the notes after the results.", "values": {"filled_shells": {"Ni 3d": {"electrons_per_atom": 8.7, "centre_eV": -2.28, "lower_mark_eV": -4.6, "upper_mark_eV": -0.6}, "Pd 4d": {"electrons_per_atom": 9.2, "centre_eV": -2.8, "lower_mark_eV": -5.2, "upper_mark_eV": -0.5}, "Pt 5d": {"electrons_per_atom": 9.0, "centre_eV": -3.34, "lower_mark_eV": -5.9, "upper_mark_eV": -0.7}}, "states_at_the_fermi_level_per_eV_per_atom": 1.08, "mean_states_per_eV_per_atom_in_ranges_from_the_fermi_level": {"−1.5 to 0 eV": 1.5, "−0.3 to 0 eV": 1.32, "0 to 0.3 eV": 0.89, "0 to 1.5 eV": 0.57}, "shares_at_the_fermi_level_percent": {"Pt 5d": 59, "Pd 4d": 21, "Ni 3d": 13, "the rest": 7}, "states_at_the_fermi_level_per_eV_per_atom_of_its_element": {"Ni 3d": 0.82, "Pd 4d": 1.36, "Pt 5d": 0.96}}, "structure": {"cell": {"a": 2.748, "c": 11.539}, "sites": [["Ni", "1a", 0, 0, 0], ["Pd", "1d", 0.5, 0.5, 0.5], ["Pt", "2g", 0, 0, 0.3266], ["Pt", "2h", 0.5, 0.5, 0.1496]], "relaxed_in": "r²SCAN", "starting_structure": "a calculated one from the Alexandria database"}, "ground_state": {"method": "r²SCAN", "program": "our DFT code", "energy_above_hull_meV_per_atom": 13, "magnetic_order": "ferromagnetic", "kind_of_order_is_decided_in_this_method": false}, "notes_on_the_results": {"notes": ["Within 1.5 eV of the Fermi level the density of states, per eV and atom and averaged over about 0.1 eV, is highest (1.64) at −1.25 eV. Within 1.5 eV of the Fermi level it is lowest (0.25) at the upper end of that range.", "The remaining notes are on the crystal's structure and ground state.", "The magnetic order is undecided, since the lowest states are too close to rank with confidence."]}, "run_times": {"this_property": ["Our DFT code, r²SCAN single point with density of states, 2 runs (6 atoms, 3,456-point k-mesh for the density of states, spin-polarised): 32 s (507 k-points) and 48 s (1,805 k-points) on 16 vCPUs (AMD EPYC)."]}}